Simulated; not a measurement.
{"series": "Layers of Rh(Cp)* (Cp is cyclopentadienyl, C5H5), on the faces of conductors", "what_changes": "the face", "about": "These values are gathered from the members' own records, and the series may have further members that aren't given here. A pair of members is compared in the methods that have both. The methods disagree on it if two put it in opposite orders, each by more than any stated margin, and it's otherwise too close to tell if one is within that margin. Signs are counted likewise. A percentage is null where the mean size is within the margin. Agreement between methods doesn't show that they're right.", "quantities": [{"quantity": "the rise in the mean energy of a copy from a lone one to 1.5 a nm², with the layer's energy taken as linear between the calculated counts, in eV", "methods_and_checks": ["Plane-wave PAW DFT. rev-vdW-DF2 made the structures and vibrations, from starts that learned potentials proposed, and r²SCAN+rVV10, optB88-vdW and RPBE are single points on those structures. optB88-vdW is close kin to rev-vdW-DF2, so their agreement shows little. RPBE has no dispersion, so it binds large fragments too weakly, to the slab and to each other. A star marks what is adsorbed. Energies are electronic, with no zero-point energy unless they say so. PET-MAD ran with D3 dispersion. Each layer is the lowest that was found with every copy whole and touching the slab, and with no atom of the slab over about 1.8 Å from its site. It has to repeat with the cell, so an order that doesn't fit is missed. Copies may not come within bonding distance, of about 1.25 single bonds, except by metal, Si or B atoms, or as bare P. Nothing here tests a layer against breaking up, or against a compound of the film. Against the 7 densest layers seen in vacuum on Ru and Rh, the mean absolute error was 0.10 of a layer (17% of the mean size) in rev-vdW-DF2, 0.14 (23%) in r²SCAN+rVV10, 0.10 (17%) in optB88-vdW and 0.08 (14%) in RPBE. Ours end where one more molecule binds by under 30 kT, partly at assumed temperatures, and Cl's and Br's were 56% and 31% too dense in rev-vdW-DF2, though slow sticking may limit the measured ones. Against 2 measured falls of binding with coverage on Ru, the mean absolute error was 0.18 eV (41% of the mean size) in rev-vdW-DF2, 0.15 (34%) in r²SCAN+rVV10, 0.18 (40%) in optB88-vdW and 0.07 (16%) in RPBE. So rev-vdW-DF2 met our pass mark (20% in the layers, and 0.2 eV and 50% in the falls). No measured case was of a large ligand, or on Mo or a compound."], "members": [{"member": "MnP-type RhSi(011)", "note": "Its own record lists doubts.", "rev-vdW-DF2": -0.01, "r²SCAN+rVV10": 0.0, "optB88-vdW": -0.04, "RPBE": 0.08}, {"member": "Rh(100)", "rev-vdW-DF2": 0.01, "r²SCAN+rVV10": 0.02, "optB88-vdW": -0.02, "RPBE": -0.22}, {"member": "Rh(111)", "rev-vdW-DF2": 0.01, "r²SCAN+rVV10": 0.0, "optB88-vdW": 0.0, "RPBE": 0.28}, {"member": "Rh(211)", "rev-vdW-DF2": -0.02, "r²SCAN+rVV10": 0.0, "optB88-vdW": 0.01, "RPBE": 0.25}], "agreement": {"margin": 0.03, "all methods but RPBE": {"on_each_member's_sign": {"agree": 0, "disagree": 0, "too_close_to_tell": 4}, "on_each_pair's_order": {"agree": 0, "disagree": 0, "too_close_to_tell": 6}}, "all methods": {"on_each_member's_sign": {"agree": 0, "disagree": 1, "too_close_to_tell": 3}, "on_each_pair's_order": {"agree": 0, "disagree": 0, "too_close_to_tell": 6}}, "r²SCAN+rVV10 against rev-vdW-DF2": {"on_each_member's_sign": {"agree": 0, "disagree": 0, "too_close_to_tell": 4}, "on_each_pair's_order": {"agree": 0, "disagree": 0, "too_close_to_tell": 6}, "mean_difference": 0.0075, "mean_absolute_difference_as_percent_of_the_mean_size": null, "mean_absolute_difference_in_changes_between_members_as_percent_of_their_mean_size": null}, "optB88-vdW against rev-vdW-DF2": {"on_each_member's_sign": {"agree": 0, "disagree": 0, "too_close_to_tell": 4}, "on_each_pair's_order": {"agree": 0, "disagree": 0, "too_close_to_tell": 6}, "mean_difference": -0.01, "mean_absolute_difference_as_percent_of_the_mean_size": null, "mean_absolute_difference_in_changes_between_members_as_percent_of_their_mean_size": null}, "RPBE against rev-vdW-DF2": {"on_each_member's_sign": {"agree": 0, "disagree": 0, "too_close_to_tell": 4}, "on_each_pair's_order": {"agree": 0, "disagree": 0, "too_close_to_tell": 6}, "mean_difference": 0.1, "mean_absolute_difference_as_percent_of_the_mean_size": null, "mean_absolute_difference_in_changes_between_members_as_percent_of_their_mean_size": null}}}]}